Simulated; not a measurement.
{"series": "Guests making the same hops into vacancies of amorphous WN, in which only the guest changes", "guest": "Na", "host": "amorphous WN", "what": "One Na atom on a site of W, hopping into a vacancy of that site's element beside it. A real glass needn't diffuse by vacancies, which can close up, above all when it's warm.", "method": "Plane-wave PAW DFT in our DFT code, in neutral cells at the host's own lattice, with a Gaussian smearing of 0.1 eV and no vibrational terms. r²SCAN relaxed the atoms to about 0.025 eV/Å, and ran climbing-image elastic bands to 0.06, at the one k-point (¼, ¼, ¼) and without the program's default test that a top has only one unstable direction. Its energies are single points with a search for lower electronic states, on a shifted 2×2×2 mesh, with a smooth cutoff centred on 510 eV, and are extrapolated to no smearing. PBEsol and RPBE have the same structures, scaled to the host's volume in that functional, with no relaxation or search of their own, so a very low barrier can come out negative. They start from r²SCAN's state, or for a foreign guest from V to Ni afresh, with a moment on it.", "search": "The learned potential PET-MAD-S 1.6 tried 24 random vacancies, each with up to three of its nearest like atoms. 24 stayed open at both ends of a hop with a barrier, and each took its easiest such hop. r²SCAN ran 12 of them for the host's own atom, and these are among those that it confirmed. So they aren't a fair sample of all its sites, and probably favour that atom over a guest. A guest starts from that atom's band. The potential also relaxed three bowed paths for it, and r²SCAN ran the lowest that went another way, if that was about as low. Other neighbours' hops, and the vacancy's way back round the guest, weren't tried.", "definitions": "The substitution energy is that of exchanging a host atom for the guest, with both elements as reservoirs. It and the binding count from any lower state to which the host relaxed once its atom was put back (host_settled_by_eV). A vacancy's formation energy is against its own element too. The binding is positive where the guest makes the vacancy cheaper to form. The barrier is the path's top over its start. The activation over the host's own atom is the guest's barrier, less that atom's on the same hop and less the binding. An element's reference is its crystal, relaxed in each functional: body-centred cubic Na; body-centred cubic W. A rate is (kT/h) exp(−barrier/kT), with that prefactor assumed, for a guest that is already at the start. It ignores the hop back, and so is no rate of diffusion. Neighbours lie within 0.45 Å of the sum of the two covalent radii. Charges and volumes are Bader's, and are null where the program warned of unstable basins at or beside the guest, and for Be, whose charges proved erratic. Moments are Hirshfeld's, and in a host that is otherwise no magnet a small one on the cell alone may be an artefact. atoms_near lists those within 3.6 Å of the guest, by their x, y and z from it in Å. band is at the one k-point, and gives each image's distance of the guest from its start in Å, and its energy in eV. Of the other bands, an unfinished one was usually stopped as too high, so its top is no saddle, and one to no well ends under 0.05 eV below its top. band's_warnings are the program's own codes. estimated_change_at_a_relaxed_volume_eV comes from the pressures and the bulk modulus, and isn't included in any value.", "lab_check": "This sort of host hasn't been checked. In metallic glasses, changes between guests in the main method's mean activation over the host's own atom missed those in measured activation energies of diffusion by 105% of their size.", "known_errors": "Sites differ, and one guest's barriers in one host scatter by a median 60% of their mean. A missed path leaves a barrier too high. Twice as many bowed paths from another seed moved 48 barriers by a mean of 0.000 eV (0.0% of their mean size). Going from the one k-point to the mesh moved 1309 barriers of voids and vacancies by a mean of 0.05 eV (5% of their mean size), and a 3×3×3 mesh then moved 16 voids' barriers by a mean of 0.02 eV (1% of their mean size). VASP's r²SCAN, on the same structures, differed from 23 barriers by a mean of 0.005 eV (0.5% of their mean size). The test of a top's order left 13 voids' barriers unchanged, 12 of them in metallic glasses. Three more, in trial cells of nitrides, gave no comparison, as the repeat found a lower start. No larger cell was tried.", "the_host": {"cells": "3 periodic cells with no surface, chosen from four or five for a low energy and no strong Bragg peak, though so small a cell can be partly ordered or demixed. Learned potentials quenched them from the melt (NEP89, under 1 GPa, at about 200 and 500 K/ps; PET-MAD-S 1.6 at about 300 K/ps), with springs to keep hot anions from pairing. The learned PET-MAD-S 1.6 annealed each briefly and kept whichever of 360 or more local disturbances, swaps of unlike atoms among them, lowered it, and r²SCAN relaxed it to about zero stress. Such a glass can still settle further, and a deposited film can be more porous, less pure or crystalline.", "atoms_in_a_cell": {"N": 56, "W": 56}, "in_r²SCAN_without_spin": {"density_g_cm3": 14.01, "one_cell's_rough_bulk_modulus_GPa": 280, "states_at_the_Fermi_level_per_eV_and_atom": 0.3, "mean_Bader_charges_e": {"N": -1.47, "W": 1.47}}}, "over_the_hops": {"on_W_sites": {"substitution_energy_eV": {"count": 4, "mean": {"r²SCAN": 0.21, "PBEsol": 0.69, "RPBE": 0.35}, "r²SCAN's_range": [-0.28, 1.17], "r²SCAN's_standard_error": 0.34, "methods'_agreement_beyond_0.05_eV": {"on_each_member's_sign": {"agree": 2, "disagree": 2}, "on_each_pair's_order": {"agree": 5, "disagree": 0, "too_close_to_tell": 1}}}, "binding_to_the_vacancy_eV": {"count": 2, "mean": {"r²SCAN": -0.07, "PBEsol": -0.02, "RPBE": 0.05}, "r²SCAN's_range": [-0.66, 0.53], "r²SCAN's_standard_error": 0.6, "methods'_agreement_beyond_0.05_eV": {"on_each_member's_sign": {"agree": 2, "disagree": 0}, "on_each_pair's_order": {"agree": 1, "disagree": 0}}}, "barrier_eV": {"count": 1, "mean": {"r²SCAN": 0.15, "PBEsol": 0.07, "RPBE": 0.18}, "methods'_agreement_beyond_0.05_eV": {"on_each_member's_sign": {"agree": 1, "disagree": 0}}}, "activation_over_the_host's_own_atom_eV": {"count": 1, "mean": {"r²SCAN": -1.24, "PBEsol": -1.36, "RPBE": -1.18}, "methods'_agreement_beyond_0.05_eV": {"on_each_member's_sign": {"agree": 1, "disagree": 0}}}}}, "hops": [{"hop": 1, "cell": 1, "between_sites_of": "W", "barrier_eV": {"r²SCAN": 0.15, "PBEsol": 0.07, "RPBE": 0.18}, "end_over_start_eV": {"r²SCAN": -0.55, "PBEsol": -0.6, "RPBE": -0.49}, "substitution_energy_eV": {"r²SCAN": -0.27, "PBEsol": 0.28, "RPBE": 0.02}, "binding_to_the_vacancy_eV": {"r²SCAN": 0.53, "PBEsol": 0.57, "RPBE": 0.57}, "activation_over_the_host's_own_atom_eV": {"r²SCAN": -1.24, "PBEsol": -1.36, "RPBE": -1.18}, "barrier_of_the_host's_own_atom_eV": {"r²SCAN": 0.86, "PBEsol": 0.86, "RPBE": 0.79}, "vacancy's_formation_energy_with_no_guest_eV": {"PBEsol": 2.28, "RPBE": 1.37}, "log10_of_the_hop's_rate_per_s": {"100 °C": {"r²SCAN": 10.9, "PBEsol": 11.9, "RPBE": 10.5, "spread": 1.4}, "400 °C": {"r²SCAN": 12.0, "PBEsol": 12.6, "RPBE": 11.8, "spread": 0.8}}, "in_r²SCAN": {"with_no_vacancy": {"distance_from_the_site_Å": 0.2, "neighbours": {"N": {"count": 5, "shortest_Å": 2.24, "mean_Å": 2.32}, "W": {"count": 11, "shortest_Å": 2.85, "mean_Å": 3.11}}, "charge_e": 0.82, "volume_Å³": 6.4, "moment_μB": 0.0}, "at_the_start": {"neighbours": {"N": {"count": 5, "shortest_Å": 2.23, "mean_Å": 2.31}, "W": {"count": 10, "shortest_Å": 2.84, "mean_Å": 3.11}}, "charge_e": 0.82, "volume_Å³": 6.7, "moment_μB": 0.0}, "at_the_top": {"neighbours": {"N": {"count": 5, "shortest_Å": 2.15, "mean_Å": 2.35}, "W": {"count": 9, "shortest_Å": 2.78, "mean_Å": 3.19}}, "charge_e": 0.83, "volume_Å³": 7.0, "moment_μB": 0.0}, "moving_most_across_the_top": "the guest", "at_the_end": {"neighbours": {"N": {"count": 5, "shortest_Å": 2.12, "mean_Å": 2.35}, "W": {"count": 10, "shortest_Å": 2.88, "mean_Å": 3.22}}, "charge_e": 0.83, "volume_Å³": 7.0, "moment_μB": 0.0}, "jump_Å": 2.39, "neighbours_left_behind": 9, "other_atoms_that_moved_over_1_Å": [], "band": [[0.0, 0.0], [0.0, 0.0], [0.0, 0.0], [0.5, 0.12], [0.8, 0.17], [1.0, 0.13], [1.4, -0.01], [1.6, -0.14], [1.9, -0.27], [2.2, -0.43], [2.4, -0.48]], "band's_warnings": ["neb_end_point"], "moved_with_spin": false, "rise_in_the_cell's_pressure_from_start_to_top_GPa": -0.09, "estimated_change_at_a_relaxed_volume_eV": {"barrier": 0.0}}}, {"hop": 2, "cell": 1, "between_sites_of": "W", "no_barrier": "The guest hardly rests at its start, as its path rises by under 0.05 eV, on the band or in the single points.", "substitution_energy_eV": {"r²SCAN": 0.22, "PBEsol": 0.63, "RPBE": 0.27}, "binding_to_the_vacancy_eV": {"r²SCAN": -0.66, "PBEsol": -0.61, "RPBE": -0.47}, "barrier_of_the_host's_own_atom_eV": {"r²SCAN": 0.85, "PBEsol": 0.78, "RPBE": 0.73}, "vacancy's_formation_energy_with_no_guest_eV": {"r²SCAN": 1.59, "PBEsol": 1.97, "RPBE": 1.27}, "in_r²SCAN": {"with_no_vacancy": {"distance_from_the_site_Å": 0.5, "neighbours": {"N": {"count": 5, "shortest_Å": 2.26, "mean_Å": 2.4}, "W": {"count": 11, "shortest_Å": 2.83, "mean_Å": 3.25}}, "charge_e": 0.82, "volume_Å³": 7.0, "moment_μB": 0.0}, "at_the_start": {"neighbours": {"N": {"count": 4, "shortest_Å": 2.18, "mean_Å": 2.3}, "W": {"count": 9, "shortest_Å": 2.84, "mean_Å": 3.33}}, "charge_e": 0.84, "volume_Å³": 7.5, "moment_μB": 0.0, "atoms_near": "N -1.18 -0.62 1.73; N -1.24 -0.91 -1.57; N 1.11 1.18 1.72; N 2.35 0.06 -0.71; W 1.94 2.07 0.11; W -1.29 -2.49 1.34; N 0.97 -2.11 -2.10; W -1.41 0.62 -2.78; W -0.59 -2.86 -1.25; W 0.19 2.91 1.83; N -3.23 1.20 0.02; W 2.68 -1.92 -1.19; W 1.00 1.75 -2.89; W 3.39 -0.62 0.94"}}}, {"hop": 3, "cell": 2, "between_sites_of": "W", "no_barrier": "From both sites the guest relaxed to within 1 Å of one place, so it makes no hop between them.", "no_binding": "The guest's places with and without the vacancy are 1.9 Å apart, so the difference between two sites would count as binding.", "doubts": ["At the start, the guest lies over 1 Å from its place in the hop of the host's own atom."], "substitution_energy_eV": {"r²SCAN": -0.28, "PBEsol": 0.16, "RPBE": -0.05}, "barrier_of_the_host's_own_atom_eV": {"r²SCAN": 1.75, "PBEsol": 1.77, "RPBE": 1.7}, "vacancy's_formation_energy_with_no_guest_eV": {"r²SCAN": 1.21, "PBEsol": 1.61, "RPBE": 0.85}, "in_r²SCAN": {"with_no_vacancy": {"distance_from_the_site_Å": 0.5, "neighbours": {"N": {"count": 5, "shortest_Å": 2.17, "mean_Å": 2.29}, "W": {"count": 8, "shortest_Å": 2.88, "mean_Å": 3.12}}, "charge_e": 0.83, "volume_Å³": 6.8, "moment_μB": 0.0}, "at_the_start": {"neighbours": {"N": {"count": 4, "shortest_Å": 2.18, "mean_Å": 2.34}, "W": {"count": 8, "shortest_Å": 3.04, "mean_Å": 3.35}}, "charge_e": 0.85, "volume_Å³": 7.9, "moment_μB": 0.0}}}, {"hop": 4, "cell": 3, "between_sites_of": "W", "no_barrier": "The guest hardly rests at its start, as its path rises by under 0.05 eV, on the band or in the single points.", "no_binding": "The pair falls from its start with hardly any barrier, so that is no resting place.", "substitution_energy_eV": {"r²SCAN": 1.17, "PBEsol": 1.71, "RPBE": 1.17}, "barrier_of_the_host's_own_atom_eV": {"r²SCAN": 1.4, "PBEsol": 1.37, "RPBE": 1.48}, "vacancy's_formation_energy_with_no_guest_eV": {"r²SCAN": 0.33, "PBEsol": 0.96, "RPBE": -0.12}, "in_r²SCAN": {"with_no_vacancy": {"distance_from_the_site_Å": 0.2, "neighbours": {"N": {"count": 5, "shortest_Å": 2.11, "mean_Å": 2.25}, "W": {"count": 9, "shortest_Å": 2.7, "mean_Å": 3.12}}, "charge_e": 0.81, "volume_Å³": 6.3, "moment_μB": 0.0}, "at_the_start": {"neighbours": {"N": {"count": 5, "shortest_Å": 2.09, "mean_Å": 2.29}, "W": {"count": 7, "shortest_Å": 2.72, "mean_Å": 3.17}}, "charge_e": 0.83, "volume_Å³": 6.8, "moment_μB": 0.0, "atoms_near": "N 1.42 -1.47 -0.45; N 0.69 0.55 1.97; N -1.95 -0.96 0.19; N 0.48 1.80 -1.59; N -1.17 2.19 0.68; W 0.98 2.39 0.86; W -2.68 0.87 -0.20; W 0.64 -2.06 -2.09; W -2.09 -1.72 -1.56; W 3.16 -0.88 -0.69; W 1.50 0.79 -3.01"}}}], "run_times": ["r²SCAN relaxations and elastic bands in our DFT code, for a hop into a vacancy, 4 runs (111 atoms): 33 to 55 s each on one H200.", "searches for lower electronic states, and single points in r²SCAN, PBEsol and RPBE, in our DFT code, 9 runs (111 to 112 atoms): 30 to 101 s each on one H200.", "a search for paths on the learned potential PET-MAD-S 1.6, 4 runs (111 atoms): 124 to 695 s each on 4 vCPUs (AMD EPYC).", "r²SCAN relaxations and elastic bands in our DFT code, for a hop into a vacancy, 4 runs (111 atoms): 166 to 672 s each on 16 vCPUs (AMD EPYC).", "r²SCAN relaxations in our DFT code, of a guest on the host's site, 4 runs (112 atoms): 165 to 259 s each on 8 vCPUs (AMD EPYC).", "searches for lower electronic states, and single points in r²SCAN, PBEsol and RPBE, in our DFT code, 5 runs (112 atoms): 871 to 933 s each on 16 vCPUs (AMD EPYC).", "r²SCAN relaxation of an element's crystal in our DFT code, 2 runs (1 atoms): 8 to 9 s each on 8 vCPUs (AMD EPYC).", "PBEsol relaxation of an element's crystal in our DFT code, 2 runs (1 atoms): 6 to 7 s each on 8 vCPUs (AMD EPYC).", "RPBE relaxation of an element's crystal in our DFT code, 2 runs (1 atoms): 7 to 8 s each on 8 vCPUs (AMD EPYC).", "searches for lower electronic states, and single points in r²SCAN, PBEsol and RPBE, in our DFT code, 2 runs (112 atoms): 30 to 36 s each on one H100."]}